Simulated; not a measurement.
{"formula": "LaMgAuGe2", "space_group": "I-4m2", "property": "optical response and colour of a metal", "method": {"name": "r²SCAN", "program": "dft", "known_error": "In our tests on 21 metals, its reflectance near 633 nm missed the measured one by 4 percentage points in the median, but by 19 to 28 in copper, TiN and AuAl₂, and in an earlier test by 38 in VN."}, "notes": ["The spectrum is that of independent particles, without local fields or spin–orbit coupling. The free electrons' damping isn't calculated, but taken as 0.1 eV. The transitions between bands are smeared by 0.1 eV, and their lifetimes, which would smooth peaks and dips, are left out.", "A reflectance is a flat surface's at normal incidence, and the colour is that of its mirror reflection in daylight. They and ε are means over polarisations. The film is free-standing and has that mean ε, and the sunlight is AM1.5G. The sphere is far smaller than the wavelength, and a value for a range is a mean over photon energy.", "r²SCAN puts the filled d bands of Au too high, so any transitions from them begin too low, in a true metal by some tenths of an eV. r²SCAN misplaces the f levels of La, so the transitions from or to them are unreliable.", "The lowest plasmon is taken as the first energy at which ε₁ rises through zero with an ε₂ under 2, or under 5 if that zero is sharp. The strongest peak of energy loss can lie far higher. Over 8 eV ε₁ often grazes zero, so the plasmon can be many eV wide, and another zero could have counted. Its energy hasn't been tested against measurement."], "values": {"unscreened_plasma_energy_of_free_electrons_eV": 3.59, "least_unscreened_plasma_energy_over_polarisations_eV": 3.09, "polarisation_of_plasmon_and_onset": "along c", "lowest_plasmon_eV": 13.86, "interband_onset_eV": null, "reflectance_percent": {"450 nm": 50, "550 nm": 50, "633 nm": 48, "650 nm": 48}, "permittivity_at_633_nm": {"ε1": 7.4, "ε2": 18}, "interband_ε2": {"0.5 eV": 38, "0.75 eV": 23, "1 eV": 22, "1.25 eV": 15, "1.5 eV": 18, "2 eV": 18, "3 eV": 16, "5 eV": 9.3}, "colour_CIELAB": {"L*": 76, "a*": -2, "b*": -1, "C*": 2}, "sunlight_absorbed_by_an_opaque_piece_percent": 48, "daylight_through_a_10_nm_film_percent": 23, "width_of_hyperbolic_range_eV": 0.0, "absorption_of_a_small_sphere_in_water_um2_per_um3": {"400 to 700 nm": 13, "700 to 1350 nm": 6.3}, "mean_interband_ε2_from_800_to_2500_nm": 22}, "structure": {"cell": {"a": 4.327, "c": 11.309}, "sites": [["La", "2a", 0, 0, 0], ["Mg", "2c", 0, 0.5, 0.25], ["Au", "2d", 0, 0.5, 0.75], ["Ge", "4e", 0, 0, 0.3899]], "relaxed_in": "r²SCAN", "starting_structure": "a calculated one from the Open Quantum Materials Database"}, "ground_state": {"method": "r²SCAN", "program": "dft", "energy_above_hull_meV_per_atom": 20, "magnetic_order": "none"}, "notes_on_the_results": {"notes": ["The free electrons' plasma energy is 3.59 eV (3.1 across c and 4.4 along c). The plasmon is given for light polarised along c, where the crystal conducts best. That polarisation's ε₁ first rises through zero at 1.29 eV, but with an ε₂ of 18 that is too damped to count as a plasmon. The lowest zero that is sharp, or has little loss, is the plasmon at 13.86 eV.", "Up to 8 eV, the mean ε₂ of the transitions between bands has a local peak of 20 at 2.4 eV. For light polarised along c, the ε₂ of the transitions between bands is already over 1 at 0.3 eV, the lowest energy that is looked at, so no onset is given. A clear window, in which it stays under 1 just above the plasmon, is looked for only where the plasmon lies under 5 eV.", "At 633 nm, by axis, ε is 11 + 16i across c and 0.05 + 22i along c. Depending on the polarisation, it reflects 45% across c and 55% along c, a contrast of 10 points.", "The absorption of a small sphere of it in water has no strong, clear peak between 0.5 and 5 eV, but rises to 55 μm² per μm³ by 5 eV. The sphere's plasmon needs ε₁ near −3.5 and a small ε₂.", "From 1.97 eV to 3.41 eV, ε₁ is negative for one polarisation and positive for another, and that is the widest of several such stretches. But to count as hyperbolic it has to be larger in size than ε₂ in both, and no such range is 0.05 eV wide. Within that stretch it comes nearest at 2.63 eV, where ε is 3.0 + 19i across c and −2.5 + 16i along c."]}, "run_times": {"this_property": ["r²SCAN single point with independent-particle optics (5 atoms, 576 k-points, 78 bands, k·p interpolation between the k-points): 46 s on 4 vCPUs (AMD EPYC)."]}}